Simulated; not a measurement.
{"formula": "Li4Ir2ZnGe", "space_group": "P-4m2", "property": "relaxed structure and formation energy", "method": {"name": "r²SCAN", "program": "our DFT code", "known_error": "On alloys and other crystals with few anions or none in our tests, it missed measured formation enthalpies by 0.05 eV per atom and volumes by 1.5% on average. Its competing phases and elements may have used any of our builds. Put on one zero, their energies agreed within 0.13 meV per atom in nine of ten, but about one magnetic run in fifty ended in another state."}, "notes": ["A learned potential took the relaxation's first steps, and DFT finished it. No distortion of lower symmetry was looked for, except any that an order of spins or orbitals brings, so the crystal may be unstable against one.", "The values with spin–orbit coupling rest on a further run, with no atom moved. All the others leave it out. In our tests on six compounds, our DFT code and VASP differed by 0.01 eV per atom on average in the coupling's effect on the formation energy.", "The hull is built from a list of measured and predicted phases of these elements, in the same method. Most of those were relaxed by a learned potential and then loosely by DFT, which in a few left the potential's cell as it was.", "In our tests the cohesive energies of 22 transition metals missed by 0.4 eV per atom on average, and a compound carries its elements' errors in proportion.", "The states at the Fermi level are averaged over about 0.1 eV.", "A label such as Li1 counts that element's sites, in the structure's order.", "The formation energy is relative to bcc Li, fcc Ir, hcp Zn and diamond Ge.", "Our list of phases has no other structure of this formula, so none was compared."], "values": {"formation_energy_eV_per_atom": -0.365, "energy_above_hull_meV_per_atom": 57, "cohesive_energy_eV_per_atom": 3.6, "band_gap_eV": 0.0, "states_at_fermi_level_per_eV_per_atom": 0.27, "unenhanced_sommerfeld_coefficient_mJ_per_K2_per_mol_of_atoms": 0.65, "density_g_per_cm3": 8.77, "volume_Å3_per_atom": 13.02, "magnetic_order": "none", "formation_energy_with_spin_orbit_eV_per_atom": -0.349, "band_gap_with_spin_orbit_eV": 0.0, "states_at_fermi_level_with_spin_orbit_per_eV_per_atom": 0.29, "dimensions_of_bonding": 3, "is_polar": false, "nearest_neighbours_Å": {"Ir–Ge": 2.52, "Li–Ir": 2.52, "Li–Li": 2.55, "Li–Zn": 2.55}, "neighbours": {"Li1": "4 Li at 2.55 Å, 4 Ir at 2.62 Å, 2 Ge at 2.94 Å and 4 Zn at 2.97 Å", "Li2": "4 Ir at 2.52 Å, 4 Li at 2.59 Å, 2 Zn at 2.94 Å and 4 Ge at 2.97 Å", "Li3": "4 Li (2 at 2.55 and 2 at 2.59 Å), 2 Zn at 2.55 Å, 2 Ge at 2.59 Å and 6 Ir (1 at 2.89, 4 at 2.98 and 1 at 3.00 Å)", "Ir": "10 Li at 2.52 to 3.00 Å, 2 Ge at 2.52 Å and 2 Zn at 2.62 Å", "Zn": "10 Li (4 at 2.55, 2 at 2.94 and 4 at 2.97 Å) and 4 Ir at 2.62 Å", "Ge": "4 Ir at 2.52 Å and 10 Li (4 at 2.59, 2 at 2.94 and 4 at 2.97 Å)"}, "lowest_mixture_of_other_formulas": [{"formula": "Li3IrGe", "space_group": "P2_13", "share_of_atoms": 0.521, "formation_energy_eV_per_atom": -0.466, "structure_is_from": "our own calculations"}, {"formula": "LiIrZn2", "space_group": "Fm-3m", "share_of_atoms": 0.25, "formation_energy_eV_per_atom": -0.369, "structure_is_from": "the Materials Project"}, {"formula": "Li3Ir2", "space_group": "P4_132", "share_of_atoms": 0.156, "formation_energy_eV_per_atom": -0.314, "structure_is_from": "our own calculations"}, {"formula": "Li3Ir2Ge2", "space_group": "R-3m", "share_of_atoms": 0.073, "formation_energy_eV_per_atom": -0.515, "structure_is_by_analogy": true}], "energy_above_that_mixture_meV_per_atom": 57}, "structure": {"cell": {"a": 4.206, "c": 5.887}, "sites": [["Li", "1a", 0, 0, 0], ["Li", "1c", 0.5, 0.5, 0.5], ["Li", "2g", 0, 0.5, 0.2446], ["Ir", "2g", 0, 0.5, 0.7348], ["Zn", "1b", 0.5, 0.5, 0], ["Ge", "1d", 0, 0, 0.5]], "relaxed_in": "r²SCAN", "before_relaxation": {"source": "a calculated one from the Open Quantum Materials Database", "space_group": "P-4m2", "cell": {"a": 4.242, "c": 5.914}, "sites": [["Li", "1a", 0, 0, 0], ["Li", "1c", 0.5, 0.5, 0.5], ["Li", "2g", 0, 0.5, 0.2455], ["Ir", "2g", 0, 0.5, 0.7349], ["Zn", "1b", 0.5, 0.5, 0], ["Ge", "1d", 0, 0, 0.5]]}}, "notes_on_the_results": {"notes": ["No lower state came from starting with parallel or opposed spins."]}, "run_times": {"relaxation_and_ground_state": ["The learned potential PET-MAD, first guess at the structure, which DFT may not use (8 atoms): 14 s on 4 vCPUs (Intel Xeon).", "Our DFT code, r²SCAN single point, 11 runs: from 6 s (8 atoms, 294 k-points, light settings) to 51 s (16 atoms, 144 k-points, spin-polarised, light settings) on 4 vCPUs, summing to 3.9 min.", "Our DFT code, r²SCAN single point (16 atoms, 147 k-points, spin-polarised, light settings): 31 s on 16 vCPUs (Intel Xeon).", "Our DFT code, r²SCAN relaxation (8 atoms, 392 k-points, 4 steps): 17 s on 4 vCPUs (Intel Xeon).", "Our DFT code, r²SCAN single point with band energies (8 atoms, 490 k-points, bands at 207 k-points): 34 s on 4 vCPUs (Intel Xeon).", "Our DFT code, r²SCAN single point with density of states (8 atoms, 245 k-points, 1,960-point k-mesh for the density of states): 17 s on 4 vCPUs (Intel Xeon).", "Our DFT code, r²SCAN+SOC single point with density of states (8 atoms, 245 k-points, 1,960-point k-mesh for the density of states): 20 s on 16 vCPUs (Intel Xeon).", "Together these used 35 vCPU-minutes."]}}